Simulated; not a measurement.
{"formula": "Au3Zn2In2", "space_group": "C2/m", "property": "optical response and colour of a metal", "method": {"name": "r²SCAN", "program": "dft", "known_error": "In our tests on 21 metals, its reflectance near 633 nm missed the measured one by 4 percentage points in the median, but by 19 to 28 in copper, TiN and AuAl₂, and in an earlier test by 38 in VN."}, "notes": ["The spectrum is that of independent particles, without local fields or spin–orbit coupling. The free electrons' damping isn't calculated, but taken as 0.1 eV. The transitions between bands are smeared by 0.1 eV, and their lifetimes, which would smooth peaks and dips, are left out.", "A reflectance is a flat surface's at normal incidence, and the colour is that of its mirror reflection in daylight. They and ε are means over polarisations. The film is free-standing and has that mean ε, and the sunlight is AM1.5G. The sphere is far smaller than the wavelength, and a value for a range is a mean over photon energy. The dip is the lowest clear local minimum from 390 to 750 nm, and its place is only rough.", "r²SCAN puts the filled d bands of Au too high, so any transitions from them begin too low, in a true metal by some tenths of an eV.", "The lowest plasmon is taken as the first energy at which ε₁ rises through zero with an ε₂ under 2, or under 5 if that zero is sharp. The strongest peak of energy loss can lie far higher. Over 8 eV ε₁ often grazes zero, so the plasmon can be many eV wide, and another zero could have counted. Its energy hasn't been tested against measurement."], "values": {"unscreened_plasma_energy_of_free_electrons_eV": 7.46, "least_unscreened_plasma_energy_over_polarisations_eV": 6.61, "polarisation_of_plasmon_and_onset": "in the direction in which the crystal conducts best", "lowest_plasmon_eV": 10.94, "interband_onset_eV": null, "reflectance_percent": {"450 nm": 67, "550 nm": 73, "633 nm": 76, "650 nm": 76}, "permittivity_at_633_nm": {"ε1": -19, "ε2": 17}, "dip_in_reflectance": {"wavelength_nm": 430, "reflectance_percent": 67}, "interband_ε2": {"0.5 eV": 83, "0.75 eV": 54, "1 eV": 43, "1.25 eV": 32, "1.5 eV": 23, "2 eV": 15, "3 eV": 10, "5 eV": 3.3}, "plasmonic_quality_−ε1/ε2_at_633_nm": 1.2, "colour_CIELAB": {"L*": 88, "a*": 1, "b*": 5, "C*": 5}, "sunlight_absorbed_by_an_opaque_piece_percent": 22, "daylight_through_a_10_nm_film_percent": 24, "width_of_hyperbolic_range_eV": 0.0, "absorption_of_a_small_sphere_in_water_um2_per_um3": {"400 to 700 nm": 14, "700 to 1350 nm": 2.5}, "mean_interband_ε2_from_800_to_2500_nm": 44}, "structure": {"cell": {"a": 7.567, "b": 4.633, "c": 7.856, "beta": 102.84}, "sites": [["Au", "2a", 0, 0, 0], ["Au", "4i", 0.2332, 0, 0.756], ["Zn", "4i", 0.3815, 0, 0.1151], ["In", "4i", 0.1459, 0, 0.3827]], "relaxed_in": "r²SCAN", "starting_structure": "a calculated one from the Alexandria database"}, "ground_state": {"method": "r²SCAN", "program": "dft", "energy_above_hull_meV_per_atom": 72, "magnetic_order": "none"}, "notes_on_the_results": {"notes": ["The free electrons' plasma energy is 7.46 eV (7.9 along b, 7.8 at 42° from c and 6.6 at 29° from a). The plasmon is given for light polarised in the direction in which the crystal conducts best. With the transitions between bands, the lowest plasmon lies at 10.94 eV, where that polarisation's ε₁ rises through zero and ε₂, with the free electrons' part, is 1.5.", "For light polarised in the direction in which the crystal conducts best, the ε₂ of the transitions between bands is already over 1 at 0.3 eV, the lowest energy that is looked at, so no onset is given. A clear window, in which it stays under 1 just above the plasmon, is looked for only where the plasmon lies under 5 eV.", "At 633 nm, by axis, ε is −28 + 16i at 35° from c, −16 + 16i along b and −14 + 17i at 22° from a. Depending on the polarisation, the reflectance runs from 72 to 83%, a contrast of 11 points.", "The absorption of a small sphere of it in water has no strong, clear peak between 0.5 and 5 eV, but rises to 144 μm² per μm³ by 5 eV. The sphere's plasmon needs ε₁ near −3.5 and a small ε₂."]}, "run_times": {"this_property": ["r²SCAN single point with independent-particle optics (7 atoms, 500 k-points, 95 bands, k·p interpolation between the k-points): 3.4 min on 4 vCPUs (AMD EPYC)."]}}